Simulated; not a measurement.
{"formula": "Ce3Sn7", "space_group": "Cmmm", "property": "orbital make-up of the electronic states", "method": {"name": "r²SCAN, with Löwdin's projections of the states", "program": "our DFT code", "known_error": "In our tests on 61 crystals, our DFT code and VASP agreed within 0.05 eV on a centre and 1 point on a share nine times in ten, but another choice of orbitals often changes a share by 10 to 60% of itself, and typically moves a centre by 0.1 eV, or by 0.3 for an early metal's d and 0.7 for a metal's p."}, "notes": ["Our DFT code projects the states on free atoms' orbitals, made orthogonal by Löwdin's method, and our own script averages over energy, so counts and shares are approximate.", "A shell's centre is the mean energy of the middle 80% of its filled states, over all its element's atoms, and its marks are the means around their 10% and 90% points. Its count includes its share of the bonds, so a formally empty shell has one too.", "Energies are from the Fermi level, and states are counted down to −12 eV, or −17 for Ce 5d, Sn 5s and Sn 5p. A shell may have gaps between its marks, so its centre is a mean and needn't be a level. Weight in a distant band can pull a mark far out, and the centre too.", "Densities of states are of both spins, and are converged to about 5%, except beside narrow peaks and in dips. Those at the Fermi level are averaged over about 0.1 eV, so beside a steep edge they take in its tail.", "The rest of the states lies in shells that aren't named, such as most elements' outer s, or in no orbital, as between the atoms. Most metals' empty p shells aren't projected on, so their neighbours' counts and shares take in part of that weight.", "The d shell of Ce is wide enough to take in part of the neighbours' states, so its weight in the filled states and at the Fermi level can be too high.", "These states are calculated without spin–orbit coupling, which would split Ce 4f and Sn 5p.", "The remaining notes are on the crystal's structure and ground state.", "r²SCAN leaves the 4f electron of trivalent Ce at the Fermi level, which can make an insulator a metal. A partly filled 4f shell has several states in r²SCAN, and a calculation can end in one that is up to 0.1 eV per atom above the lowest.", "r²SCAN can give a metal moments that are too large, or that the real one lacks, and can choose the wrong order."], "caution": "The crystal's structure or ground state is in some doubt; see the notes after the results.", "structure": {"cell": {"a": 4.554, "b": 26.01, "c": 4.639}, "sites": [["Ce", "2a", 0, 0, 0], ["Ce", "4i", 0, 0.183, 0], ["Sn", "2c", 0.5, 0, 0.5], ["Sn", "4i", 0, 0.4071, 0], ["Sn", "4j", 0, 0.0939, 0.5], ["Sn", "4j", 0, 0.2878, 0.5]], "relaxed_in": "r²SCAN", "starting_structure": "a calculated one from the Materials Project"}, "values": {"filled_shells": {"Ce 5d": {"electrons_per_atom": 2.4, "centre_eV": -2.5, "lower_mark_eV": -7.2, "upper_mark_eV": -0.6}, "Ce 4f": {"electrons_per_atom": 1.2, "centre_eV": -0.43, "lower_mark_eV": -1.4, "upper_mark_eV": -0.1}, "Sn 5s": {"electrons_per_atom": 1.4, "centre_eV": -7.06, "lower_mark_eV": -9.2, "upper_mark_eV": -3.2}, "Sn 5p": {"electrons_per_atom": 2.5, "centre_eV": -2.47, "lower_mark_eV": -6.6, "upper_mark_eV": -0.6}}, "states_at_the_fermi_level_per_eV_per_atom": 0.58, "mean_states_per_eV_per_atom_in_ranges_from_the_fermi_level": {"−1.5 to 0 eV": 0.77, "−0.3 to 0 eV": 0.78, "0 to 0.3 eV": 0.74, "0 to 1.5 eV": 2.11}, "shares_at_the_fermi_level_percent": {"Ce 4f": 49, "Sn 5p": 30, "Ce 5d": 15, "Sn 5s": 4, "the rest": 2}, "states_at_the_fermi_level_per_eV_per_atom_of_its_element": {"Ce 5d": 0.3, "Ce 4f": 0.94, "Sn 5s": 0.037, "Sn 5p": 0.25}}, "ground_state": {"method": "r²SCAN", "program": "our DFT code", "energy_above_hull_meV_per_atom": 0, "magnetic_order": "antiferromagnetic"}, "notes_on_the_results": {"notes": ["Within 1.5 eV of the Fermi level the density of states, per eV and atom and averaged over about 0.1 eV, is highest (4.95) at +1.40 eV. Within 1.5 eV of the Fermi level it is lowest (0.54) at −1.00 eV.", "The remaining notes are on the crystal's structure and ground state.", "A further run with spin–orbit coupling ended with markedly other moments than the ground state's, which may or may not be the coupling's doing."]}, "run_times": {"this_property": ["Our DFT code, r²SCAN single point with density of states (20 atoms, 108 k-points, 500-point k-mesh for the density of states, spin-polarised): 4.2 min on 16 vCPUs (AMD EPYC)."]}}